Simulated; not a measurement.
{"material": "ErSi on CdS(0001)", "family": "semiconductors under one contact", "design": {"semiconductor": "CdS", "face": "(0001)", "contact": "ErSi"}, "name": "ErSi on CdS(0001)", "semiconductor": "CdS", "semiconductor_face": "(0001)", "contact": "ErSi", "contact_structure": "CrB type", "contact_space_group": "Cmcm", "spin": "none, so any magnetic order is left out", "terminating_element": null, "segregated_element": null, "method": "Periodic cells of alternating semiconductor and contact, each with two interfaces and its own orientation of the contact, which takes the strain. The learned potential PET-MAD chose each cell's endings and arrangement. Our DFT code then relaxed all but the semiconductor's middle in r²SCAN (PAW, 480 eV). A barrier joins r²SCAN's Fermi level to the bulk's HSE06 band edges through the electrostatic potential in that middle, with spin–orbit coupling in the valence edge. It is the named face's, and the interface energy is the mean of that face's and the opposite one's. The interface energy is against the bulk semiconductor and the strained contact, whose strain energy is the learned potential's, at the chemical potentials given, which are in the middle of any range that is left free, and against the pure element for any added atoms. That with no reservoir has each cell at the potentials that favour it least, of those that the two crystals allow. A relaxation has settled once its forces are under 0.12 eV/Å and the next step promises under 0.03 eV, or once they are under 0.35 eV/Å and two steps have gained under 0.03 eV.", "check_against_measurements": {"summary": "The calculated electron barriers were compared with 84 published values, for cleanly laid metals and a few silicides on 16 semiconductors, and their difference between two semiconductors under one contact was 0.42 eV off (root mean square), or 0.38 eV without two partly finished cases. Diamond, SiC, GaN and ZnO were then set aside, as their barriers had been 0.6 to 1.2 eV off in separate checks of changing the contact, and on the other eleven it was 0.30 eV off, against 0.58 eV for predicting none, with barriers that were 0.16 eV too low on average, and nearly 0.4 eV on ZnS, ZnTe and CdTe. The difference between two contacts on one III–V crystal was worse than predicting none, and so was that between two nitrides or other such compounds on Si or Ge. On Ge, counting a later comparison, six of the seven contacts that were calculated under 0.35 eV measure 0.49 to 0.60. The ordered alloys, InAs, GaSb, AlSb, AlP, BP, BAs, BeTe, CdSe, the polar faces of CdS, compound contacts on any of these but Si and Ge, hole barriers, interface energies and the effect of changing the face are unchecked.", "properties": {"electron barrier": {"bar": "missed, with an error in a change of 0.42 eV, against a bar of 0.40 and 1.50 for predicting no change, once two partly finished cases are counted", "least_change_taken_as_resolved": "0.45 eV"}}, "failed": {"a barrier's change between two contacts on one III–V crystal": "an error in a change of 0.22 eV, against a bar of 0.40 and 0.17 for predicting no change", "a barrier's change between two nitrides or other such compounds on Si or Ge": "an error in a change of 0.36 eV, against a bar of 0.40 and 0.26 for predicting no change"}}, "known_limit": "Where our DFT code holds a lanthanide's 4f shell in the core, it uses pslibrary's PAW files with an added f projector. That projector was set by agreement with VASP, so a repeat in VASP isn't wholly independent.", "notes": ["on this polar face the barrier is rough, as the potential's slope in the semiconductor's middle is followed in a straight line to the face", "the 4f electrons of Er are held in the core, as for a trivalent atom", "every interface is clean and at 0 K; the search lets the outer 3 to 4 Å of each crystal mix, which for a reactive metal can take up most or all of the contact, as that may be only 11 Å thick", "the search is short and can miss the lowest arrangement, and the barriers have no image lowering or band bending", "the k-mesh is shifted to leave out the zone's centre, so states at a band's very edge aren't sampled; a negative barrier means that the Fermi level lies in the band, and its size is rough", "VASP supplied the band edges' small steps from the k-mesh to the true extrema, and the spin–orbit shift", "the learned potential was given Y in place of Er", "the search could add or remove outer atoms, so the element that meets the contact needn't be the one that usually ends this face"], "caution": "Some of these results are doubtful; see the notes after them.", "electron_barrier_eV": -0.21, "hole_barrier_eV": 2.37, "hse06_band_gap_eV": 2.16, "interface_energy_J_per_m2": -1.51, "interface_energy_with_no_reservoir_J_per_m2": -0.07, "values_are": "means over the cells", "cells_without_a_result": 0, "barrier_standard_error_eV": 0.11, "barrier_standard_error_is": "from these cells' scatter", "chemical_potentials_against_the_elements_eV": {"Cd": -0.81, "S": -0.81, "Er": -0.9, "Si": -0.9}, "cells": [{"contact_face": "(010)", "contact_strains_percent": [-1.2, -4.8], "area_angstrom2": 60.2, "formula": "Cd28Er25S33Si16", "electron_barrier_eV": -0.32, "hole_barrier_eV": 2.48, "interface_energy_J_per_m2": -1.81, "rough_electron_barrier_at_the_opposite_face_eV": -0.18, "depth_of_the_deepest_atom_whose_bonding_differs_from_the_bulks_angstrom": 3.9, "k_mesh": [4, 4, 1], "largest_force_eV_per_angstrom": 0.111, "relaxation_settled": true, "thickest_mixed_layer_angstrom": 3.2, "contact_atoms": 41, "contact_atoms_over_3.6_angstrom_from_the_semiconductors": 24, "structure_from_the_learned_potential": {"lattice_angstrom": [[8.341, 0.0, 0.0], [-4.17, 7.223, 0.0], [-0.458, 1.009, 40.583]], "species": ["Si", "Si", "Si", "Si", "Er", "Er", "Er", "Er", "Er", "Er", "Er", "Er", "S", "S", "S", "S", "Cd", "Cd", "Cd", "Cd", "S", "S", "S", "S", "Cd", "Cd", "Cd", "Cd", "S", "S", "S", "S", "Cd", "Cd", "Cd", "Cd", "S", "S", "S", "S", "Cd", "Cd", "Cd", "Cd", "S", "S", "S", "S", "Cd", "Cd", "Cd", "Cd", "S", "S", "S", "S", "Cd", "Cd", "Cd", "Cd", "Cd", "S", "S", "S", "Cd", "S", "Er", "Cd", "Cd", "S", "Er", "Er", "S", "S", "S", "S", "Er", "Er", "Er", "Er", "Er", "Er", "Si", "Si", "Si", "Si", "Si", "Si", "Si", "Si", "Er", "Er", "Er", "Er", "Er", "Er", "Er", "Er", "Si", "Si", "Si", "Si"], "cartesian_positions_angstrom": [[2.159, 7.165, -17.366], [1.118, 1.746, -17.363], [-0.97, 5.361, -17.364], [4.243, 3.554, -17.359], [1.635, 4.454, -16.733], [-1.488, 2.651, -16.733], [3.721, 0.841, -16.719], [-3.574, 6.264, -16.716], [4.242, 3.552, -14.388], [2.158, 7.161, -14.244], [1.081, 1.731, -14.219], [-0.936, 5.367, -14.225], [1.669, 4.428, -14.019], [-1.526, 2.674, -14.023], [3.703, 0.884, -13.977], [-3.558, 6.22, -13.969], [0.76, 6.718, -11.365], [7.631, 0.45, -11.327], [1.436, 2.473, -11.179], [-1.267, 4.628, -11.173], [-2.074, 3.612, -8.949], [2.057, 3.62, -8.951], [4.156, 0.04, -8.922], [4.164, 7.203, -8.874], [4.144, 2.447, -8.052], [2.055, 6.041, -8.023], [-2.072, 6.014, -8.022], [-0.014, 2.401, -8.005], [2.085, 6.019, -5.5], [4.17, 2.408, -5.5], [-2.085, 6.019, -5.5], [0.0, 2.408, -5.5], [0.0, 0.0, -4.666], [-2.085, 3.612, -4.666], [4.17, 0.0, -4.666], [2.085, 3.612, -4.666], [0.0, 0.0, -2.112], [-2.085, 3.612, -2.112], [4.17, 0.0, -2.112], [2.085, 3.612, -2.112], [2.085, 6.019, -1.277], [4.17, 2.408, -1.277], [-2.085, 6.019, -1.277], [0.0, 2.408, -1.277], [2.085, 6.019, 1.277], [4.17, 2.408, 1.277], [-2.085, 6.019, 1.277], [0.0, 2.408, 1.277], [0.0, 0.0, 2.112], [-2.085, 3.612, 2.112], [4.17, 0.0, 2.112], [2.085, 3.612, 2.112], [0.0, 0.0, 4.666], [-2.085, 3.612, 4.666], [4.17, 0.0, 4.666], [2.085, 3.612, 4.666], [2.085, 6.019, 5.5], [4.17, 2.408, 5.5], [-2.085, 6.019, 5.5], [0.0, 2.408, 5.5], [1.802, 3.456, 8.057], [-0.291, 2.214, 8.008], [4.213, 2.516, 8.06], [2.203, 6.005, 8.068], [4.175, 0.002, 8.302], [-2.13, 5.981, 8.125], [4.222, 4.836, 9.755], [-1.256, 3.661, 9.95], [0.519, 0.685, 9.965], [2.067, 3.576, 10.651], [3.171, 1.97, 12.74], [1.232, 5.332, 12.756], [5.819, 0.922, 12.722], [3.917, 4.641, 12.801], [-1.363, 6.404, 12.78], [0.561, 2.703, 13.02], [-1.933, 3.652, 13.051], [0.138, 0.068, 13.059], [5.86, 0.944, 15.477], [3.782, 4.558, 15.509], [-1.414, 6.375, 15.498], [0.666, 2.759, 15.61], [-4.032, 7.263, 16.166], [-1.954, 3.664, 16.167], [3.272, 1.851, 16.182], [1.181, 5.472, 16.179], [1.704, 0.941, 17.791], [-0.39, 4.57, 17.79], [4.834, 2.758, 17.773], [2.747, 6.371, 17.772], [2.226, 3.66, 18.56], [4.312, 0.05, 18.553], [-2.993, 5.463, 18.561], [-0.908, 1.851, 18.567], [1.702, 0.949, 20.832], [-0.385, 4.563, 20.829], [4.829, 2.756, 20.825], [2.743, 6.368, 20.824], [2.225, 3.66, 21.604], [4.307, 0.05, 21.604], [-2.994, 5.466, 21.606], [-0.904, 1.853, 21.606]]}, "structure_relaxed_in_r2scan": {"lattice_angstrom": [[8.341, 0.0, 0.0], [-4.17, 7.223, 0.0], [-0.452, 1.013, 40.332]], "species": ["Si", "Si", "Si", "Si", "Er", "Er", "Er", "Er", "Er", "Er", "Er", "Er", "S", "S", "S", "S", "Cd", "Cd", "Cd", "Cd", "S", "S", "S", "S", "Cd", "Cd", "Cd", "Cd", "S", "S", "S", "S", "Cd", "Cd", "Cd", "Cd", "S", "S", "S", "S", "Cd", "Cd", "Cd", "Cd", "S", "S", "S", "S", "Cd", "Cd", "Cd", "Cd", "S", "S", "S", "S", "Cd", "Cd", "Cd", "Cd", "Cd", "S", "S", "S", "Cd", "S", "Er", "Cd", "Cd", "S", "Er", "Er", "S", "S", "S", "S", "Er", "Er", "Er", "Er", "Er", "Er", "Si", "Si", "Si", "Si", "Si", "Si", "Si", "Si", "Er", "Er", "Er", "Er", "Er", "Er", "Er", "Er", "Si", "Si", "Si", "Si"], "cartesian_positions_angstrom": [[2.159, 7.163, -17.258], [1.118, 1.743, -17.245], [-0.971, 5.36, -17.246], [4.244, 3.552, -17.264], [1.635, 4.451, -16.704], [-1.487, 2.653, -16.7], [3.723, 0.845, -16.689], [-3.577, 6.258, -16.683], [4.24, 3.552, -14.377], [2.16, 7.162, -14.275], [1.072, 1.739, -14.225], [-0.926, 5.362, -14.234], [1.679, 4.434, -14.016], [-1.54, 2.671, -14.017], [3.704, 0.882, -13.986], [-3.556, 6.221, -13.974], [0.767, 6.688, -11.441], [7.644, 0.491, -11.418], [1.446, 2.519, -11.231], [-1.244, 4.565, -11.225], [-2.065, 3.613, -8.945], [2.068, 3.622, -8.947], [4.157, 0.02, -8.948], [4.16, 7.215, -8.898], [4.156, 2.428, -8.083], [2.059, 6.048, -8.05], [-2.081, 6.023, -8.053], [-0.002, 2.401, -8.026], [2.085, 6.019, -5.5], [4.17, 2.408, -5.5], [-2.085, 6.019, -5.5], [0.0, 2.408, -5.5], [0.0, 0.0, -4.666], [-2.085, 3.612, -4.666], [4.17, 0.0, -4.666], [2.085, 3.612, -4.666], [0.0, 0.0, -2.112], [-2.085, 3.612, -2.112], [4.17, 0.0, -2.112], [2.085, 3.612, -2.112], [2.085, 6.019, -1.277], [4.17, 2.408, -1.277], [-2.085, 6.019, -1.277], [0.0, 2.408, -1.277], [2.085, 6.019, 1.277], [4.17, 2.408, 1.277], [-2.085, 6.019, 1.277], [0.0, 2.408, 1.277], [0.0, 0.0, 2.112], [-2.085, 3.612, 2.112], [4.17, 0.0, 2.112], [2.085, 3.612, 2.112], [0.0, 0.0, 4.666], [-2.085, 3.612, 4.666], [4.17, 0.0, 4.666], [2.085, 3.612, 4.666], [2.085, 6.019, 5.5], [4.17, 2.408, 5.5], [-2.085, 6.019, 5.5], [0.0, 2.408, 5.5], [1.793, 3.437, 8.158], [-0.308, 2.217, 8.0], [4.207, 2.504, 8.062], [2.217, 5.984, 8.055], [4.174, -0.026, 8.383], [-2.163, 5.982, 8.138], [4.208, 4.786, 9.833], [-1.292, 3.614, 9.985], [0.401, 0.621, 9.949], [2.067, 3.608, 10.703], [3.172, 1.999, 12.942], [1.27, 5.327, 12.949], [5.833, 0.928, 12.789], [3.923, 4.645, 12.87], [-1.36, 6.416, 12.817], [0.559, 2.702, 13.075], [-1.928, 3.66, 13.083], [0.148, 0.068, 13.086], [5.869, 0.951, 15.508], [3.795, 4.57, 15.55], [-1.406, 6.381, 15.527], [0.672, 2.765, 15.649], [-4.022, 7.272, 16.122], [-1.944, 3.669, 16.119], [3.276, 1.862, 16.112], [1.19, 5.473, 16.114], [1.713, 0.948, 17.784], [-0.38, 4.574, 17.784], [4.835, 2.763, 17.764], [2.753, 6.373, 17.762], [2.234, 3.667, 18.475], [4.321, 0.057, 18.46], [-2.986, 5.467, 18.468], [-0.906, 1.855, 18.472], [1.704, 0.949, 20.739], [-0.384, 4.563, 20.738], [4.841, 2.763, 20.728], [2.752, 6.375, 20.73], [2.227, 3.658, 21.423], [4.311, 0.051, 21.429], [-2.984, 5.47, 21.428], [-0.896, 1.856, 21.436]]}}, {"contact_face": "(130)", "contact_strains_percent": [1.8, -4.8], "area_angstrom2": 60.2, "formula": "Cd28Er20S33Si14", "electron_barrier_eV": -0.1, "hole_barrier_eV": 2.26, "interface_energy_J_per_m2": -1.2, "rough_electron_barrier_at_the_opposite_face_eV": -0.25, "depth_of_the_deepest_atom_whose_bonding_differs_from_the_bulks_angstrom": 3.8, "k_mesh": [4, 4, 1], "largest_force_eV_per_angstrom": 0.066, "relaxation_settled": true, "thickest_mixed_layer_angstrom": 4.4, "contact_atoms": 34, "contact_atoms_over_3.6_angstrom_from_the_semiconductors": 17, "structure_from_the_learned_potential": {"lattice_angstrom": [[0.0, 7.223, 0.0], [-8.341, 0.0, 0.0], [-2.122, -3.223, 38.299]], "species": ["Er", "Er", "Er", "Er", "Si", "Si", "S", "Si", "S", "Er", "Cd", "Cd", "Er", "S", "S", "S", "Cd", "Cd", "Er", "S", "S", "S", "S", "Cd", "Cd", "Cd", "Cd", "S", "S", "S", "S", "Cd", "Cd", "Cd", "Cd", "S", "S", "S", "S", "Cd", "Cd", "Cd", "Cd", "S", "S", "S", "S", "Cd", "Cd", "Cd", "Cd", "S", "S", "S", "S", "Cd", "Cd", "Cd", "Cd", "Cd", "S", "S", "Cd", "S", "Cd", "Cd", "Er", "S", "S", "S", "Er", "Er", "S", "Er", "Er", "S", "Si", "Si", "Si", "Er", "Er", "Er", "Er", "Si", "Si", "Si", "Si", "Er", "Er", "Er", "Er", "Si", "Si", "Si", "Si"], "cartesian_positions_angstrom": [[-2.607, 0.974, -17.307], [-2.525, 4.648, -17.184], [-7.763, 6.404, -16.872], [-7.694, 2.72, -16.839], [-4.746, 2.816, -16.588], [-4.902, 6.437, -16.582], [-0.435, 4.478, -15.272], [-3.209, 6.498, -15.001], [-8.023, 0.799, -14.691], [-5.373, 1.216, -14.248], [-3.492, 4.054, -14.114], [-2.163, 1.482, -13.714], [-7.835, 5.591, -13.063], [-5.748, 3.686, -12.75], [-1.934, 5.519, -11.984], [-5.904, 7.087, -11.948], [-1.367, 3.011, -11.42], [-7.279, 1.883, -11.082], [-4.34, 5.162, -10.741], [-6.187, 3.679, -9.057], [-2.286, 3.639, -8.97], [-8.308, 0.113, -8.963], [-4.157, 7.104, -8.89], [-1.961, 6.097, -8.029], [-0.106, 2.458, -8.014], [-4.27, 2.305, -8.012], [-6.366, 6.101, -7.982], [-6.256, 6.019, -5.5], [-8.341, 2.408, -5.5], [-2.085, 6.019, -5.5], [-4.17, 2.408, -5.5], [-4.17, 7.223, -4.666], [-6.256, 3.612, -4.666], [0.0, 0.0, -4.666], [-2.085, 3.612, -4.666], [-4.17, 7.223, -2.112], [-6.256, 3.612, -2.112], [0.0, 0.0, -2.112], [-2.085, 3.612, -2.112], [-6.256, 6.019, -1.277], [-8.341, 2.408, -1.277], [-2.085, 6.019, -1.277], [-4.17, 2.408, -1.277], [-6.256, 6.019, 1.277], [-8.341, 2.408, 1.277], [-2.085, 6.019, 1.277], [-4.17, 2.408, 1.277], [-4.17, 7.223, 2.112], [-6.256, 3.612, 2.112], [0.0, 0.0, 2.112], [-2.085, 3.612, 2.112], [-4.17, 7.223, 4.666], [-6.256, 3.612, 4.666], [0.0, 0.0, 4.666], [-2.085, 3.612, 4.666], [-6.256, 6.019, 5.5], [-8.341, 2.408, 5.5], [-2.085, 6.019, 5.5], [-4.17, 2.408, 5.5], [-5.101, 7.021, 7.971], [-1.641, 5.716, 7.986], [-0.36, 1.908, 8.026], [-7.413, 5.534, 8.2], [-4.529, 2.292, 8.118], [-2.323, 3.404, 8.621], [-6.775, 3.188, 9.463], [-1.403, 0.297, 10.007], [-4.017, 6.47, 10.404], [-7.344, 1.093, 11.141], [-2.338, 2.604, 11.292], [-4.761, 1.57, 11.692], [-6.452, 5.76, 11.536], [-0.706, 5.509, 11.69], [-3.127, 5.025, 12.614], [-0.097, 3.05, 12.893], [-5.691, 3.555, 13.262], [-4.911, 6.921, 13.766], [-1.03, 4.971, 15.033], [-0.957, 1.374, 15.089], [-6.326, 1.424, 15.419], [-6.303, 5.043, 15.448], [-3.15, 3.163, 15.9], [-3.143, 6.809, 15.926], [-8.419, 3.201, 16.31], [-8.404, 6.787, 16.306], [-4.41, 1.387, 17.815], [-4.4, 4.991, 17.828], [-1.308, 1.382, 18.227], [-1.316, 4.988, 18.236], [-6.527, 3.183, 18.581], [-6.512, 6.816, 18.609], [-3.433, 3.18, 19.106], [-3.41, 6.806, 19.141], [-7.813, 1.368, 20.484], [-7.769, 5.005, 20.43]]}, "structure_relaxed_in_r2scan": {"lattice_angstrom": [[0.0, 7.223, 0.0], [-8.341, 0.0, 0.0], [-2.114, -3.14, 38.039]], "species": ["Er", "Er", "Er", "Er", "Si", "Si", "S", "Si", "S", "Er", "Cd", "Cd", "Er", "S", "S", "S", "Cd", "Cd", "Er", "S", "S", "S", "S", "Cd", "Cd", "Cd", "Cd", "S", "S", "S", "S", "Cd", "Cd", "Cd", "Cd", "S", "S", "S", "S", "Cd", "Cd", "Cd", "Cd", "S", "S", "S", "S", "Cd", "Cd", "Cd", "Cd", "S", "S", "S", "S", "Cd", "Cd", "Cd", "Cd", "Cd", "S", "S", "Cd", "S", "Cd", "Cd", "Er", "S", "S", "S", "Er", "Er", "S", "Er", "Er", "S", "Si", "Si", "Si", "Er", "Er", "Er", "Er", "Si", "Si", "Si", "Si", "Er", "Er", "Er", "Er", "Si", "Si", "Si", "Si"], "cartesian_positions_angstrom": [[-2.673, 0.883, -17.207], [-2.554, 4.578, -17.08], [-7.801, 6.331, -16.769], [-7.698, 2.667, -16.746], [-4.792, 2.777, -16.483], [-4.967, 6.338, -16.429], [-0.44, 4.414, -15.178], [-3.198, 6.408, -14.942], [-8.02, 0.764, -14.643], [-5.381, 1.117, -14.227], [-3.414, 3.894, -14.032], [-2.184, 1.232, -13.507], [-7.778, 5.568, -13.035], [-5.708, 3.72, -12.686], [-1.794, 5.79, -11.869], [-5.9, 7.111, -11.916], [-1.459, 3.124, -11.546], [-7.32, 2.039, -11.219], [-4.274, 5.229, -10.816], [-6.169, 3.733, -9.056], [-2.297, 3.682, -9.031], [-8.303, 0.157, -8.931], [-4.148, 7.132, -8.904], [-1.958, 6.123, -8.063], [-0.069, 2.522, -8.07], [-4.258, 2.35, -8.049], [-6.345, 6.13, -8.013], [-6.256, 6.019, -5.5], [-8.341, 2.408, -5.5], [-2.085, 6.019, -5.5], [-4.17, 2.408, -5.5], [-4.17, 7.223, -4.666], [-6.256, 3.612, -4.666], [0.0, 0.0, -4.666], [-2.085, 3.612, -4.666], [-4.17, 7.223, -2.112], [-6.256, 3.612, -2.112], [0.0, 0.0, -2.112], [-2.085, 3.612, -2.112], [-6.256, 6.019, -1.277], [-8.341, 2.408, -1.277], [-2.085, 6.019, -1.277], [-4.17, 2.408, -1.277], [-6.256, 6.019, 1.277], [-8.341, 2.408, 1.277], [-2.085, 6.019, 1.277], [-4.17, 2.408, 1.277], [-4.17, 7.223, 2.112], [-6.256, 3.612, 2.112], [0.0, 0.0, 2.112], [-2.085, 3.612, 2.112], [-4.17, 7.223, 4.666], [-6.256, 3.612, 4.666], [0.0, 0.0, 4.666], [-2.085, 3.612, 4.666], [-6.256, 6.019, 5.5], [-8.341, 2.408, 5.5], [-2.085, 6.019, 5.5], [-4.17, 2.408, 5.5], [-4.86, 6.858, 7.883], [-1.731, 5.729, 7.977], [-0.343, 1.938, 8.055], [-7.408, 5.868, 8.458], [-4.52, 2.236, 8.095], [-2.339, 3.402, 8.69], [-6.765, 3.249, 9.433], [-1.336, 0.258, 9.991], [-4.04, 6.461, 10.418], [-7.378, 1.114, 11.212], [-2.394, 2.559, 11.321], [-4.814, 1.532, 11.708], [-6.5, 5.806, 11.512], [-0.749, 5.462, 11.686], [-3.16, 5.008, 12.544], [-0.118, 3.052, 12.817], [-5.684, 3.542, 13.244], [-4.872, 6.915, 13.761], [-1.015, 4.968, 14.994], [-0.97, 1.391, 14.994], [-6.334, 1.428, 15.357], [-6.314, 5.059, 15.378], [-3.118, 3.177, 15.84], [-3.116, 6.806, 15.866], [-8.4, 3.199, 16.278], [-8.38, 6.808, 16.265], [-4.41, 1.383, 17.681], [-4.398, 5.006, 17.695], [-1.318, 1.388, 18.123], [-1.327, 4.999, 18.143], [-6.512, 3.186, 18.454], [-6.501, 6.828, 18.49], [-3.453, 3.179, 19.0], [-3.42, 6.817, 19.069], [-7.845, 1.392, 20.278], [-7.772, 5.003, 20.275]]}}], "notes_on_the_results": {"notes": ["in cells 1 and 2 the two interfaces together are rich in the semiconductor's anions, as the search could choose among a face's endings and add atoms; a real contact with fewer to draw on could have another barrier", "at electron barriers under 0.18 eV the Fermi level is inside r²SCAN's own conduction band, whose electrons may hold the barrier up", "in all of its cells the two crystals have mixed, so the interface isn't abrupt: the barrier there is that of the mixed layer found, and not of the contact's own crystal and face, and the interface energy includes the heat of that reaction, as far as this thin cell and short search let it go", "the search could add or remove atoms at the chemical potentials given, as if from a reservoir, and the interface energy includes what that gained; had the two crystals been their only source, with pure elements left over, the same cells would give −0.07 J/m², or less if those elements reacted in turn", "the calculated gap is 0.2 to 0.4 eV narrower than the measured one"]}, "run_times": ["structure search with the learned potential PET-MAD, 2 runs (95 to 102 atoms): 537 to 641 s each on 16 vCPUs (AMD EPYC).", "r²SCAN relaxation in our DFT code, 2 runs (95 to 102 atoms): 121 to 312 s each on 16 vCPUs (AMD EPYC).", "r²SCAN single point in our DFT code (102 atoms): 617 s on 16 vCPUs (AMD EPYC).", "r²SCAN single point in our DFT code (95 atoms): 110 s on 16 vCPUs (AMD EPYC)."]}